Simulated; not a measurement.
{"film": "Ni", "face": "Ni(111)", "precursor": "Ni(Me-amd)2", "co_reactants": ["Al(CH3)3"], "abbreviations": {"HMe-amd": "N,N'-dimethylacetamidine, C4H10N2", "Me-amd": "N,N'-dimethylacetamidinate, C4H9N2"}, "about": "A calculated cycle of thermal atomic layer deposition (ALD), in growth on one face of the film itself, so it says nothing of nucleation on another material. Its values are calculated, and use a measurement only where they say so. The precursor and the process may never have been tried, and volatility wasn't calculated. * marks an adsorbed species, (g) a gas and (s) a solid. Formulas show which atoms are joined, and no multiple bonds.", "caveat": "In rev-vdW-DF2's tests of this slab with Cl, CO and an adatom, a finer k-mesh than the energies' moved an energy of adsorption by up to 0.01 eV (0.8%), a wider cell (where the site was the same) by 0.007 eV (0.4%), and more held layers by 0.01 eV (0.6%), where the percentages are of those energies' mean size. r²SCAN+rVV10 makes the clean slab a stronger magnet than rev-vdW-DF2 does (0.81 μB an atom against 0.65), and can stand apart on it: counted from CH₄ and H₂, it puts a C atom 0.48 eV higher, against at most 0.13 on the pure metals without spin.", "series": ["Thermal ALD on Ni(111) with Al(CH3)3, in which the metal's precursor changes", "Thermal ALD on Ni(111) from Ni(Me-amd)2, in which the co-reactant changes", "Thermal ALD from Ni(Me-amd)2 and Al(CH3)3, in which the film or its face changes"], "conditions": "Ni(Me-amd)2 at 10 Pa for 2 s, then Al(CH3)3 at 100 Pa for 10 s, each followed by 5 s in vacuum. Single Al(CH3)3 units are in equilibrium with larger molecules, which are taken to land as such units with no barrier.", "method": {"slab": "The slab was cut from the crystal at rev-vdW-DF2's lattice (a = 3.497 Å), and is 6.1 Å thick, with its lowest 50% of atoms held. It's a magnet in rev-vdW-DF2, with up to 0.7 μB on an atom, and the learned potentials that proposed its structures take no spin.", "dft": "Plane-wave PAW DFT in our DFT code. Each adsorbed fragment and each step was calculated alone on a slab about 11 to 14 Å wide. Learned potentials proposed poses and paths, and rev-vdW-DF2 gave the structures and the adsorbates' harmonic vibrations. r²SCAN+rVV10, optB88-vdW and RPBE are single points on those. optB88-vdW is close kin to rev-vdW-DF2, so their agreement shows little. RPBE has no dispersion, and can leave a molecule unbound on those structures, which acts as a false barrier to its landing, so its kinetics means little for bulky precursors.", "network": "The steps were listed by rule: the loss of each ligand, the scissions of small fragments, chosen transfers of H and of ligands, and the ways to volatile products. A step outside that list may be faster. A metal complex or silane that any of our cycles doses is taken only in the pose in which it lands, even where a step makes it on the face. Some have a form that is lower by 0.2 to about 2 eV, so such a step can be far too slow. A larger ligand breaks down only by the one or two routes that a rough search with the learned potential PET-MAD found easiest, and takes H in one order. That choice matters: for one Ru precursor, adding other cycles' carbon fragments cut the growth 7 to 600 times, and the precursor's own deposition thousands of times. The co-reactant by itself runs on all this cycle's steps, which depend on the precursor's ligands, so its own deposit, and whether growth counts as self-limited, can differ greatly between cycles on one face.", "rates": "Harmonic transition-state theory, on the adsorbates' own modes less a saddle's lowest, with those under 50 cm⁻¹ raised to that, and ideal gases with their full entropy. There's no tunnelling, and equivalent paths count once. Diffusion and a molecule's landing in its adsorbed state are assumed to have no barrier. An atom joins or leaves a solid, with no barrier, as a bare adatom. On a flat face a lone one usually lies well above the solid, so the last ligand may leave more easily at a real step or island. A metal atom can also do so with one of the face's O, as at a kink, and in a further run with one halogen. Either can give etching, which may or may not be real. Where DFT's layers of a compound film's own elements, or of Al or Zn, gather into islands, atoms also pass straight between those and the solids, which can speed etching as well as growth, though a step's values are a lone adatom's. Other atoms first have to leave theirs.", "simulation": "Our own mean-field rate equations, with 15 sites a nm² and nothing fitted to measurements, ran from the clean face for up to 100 cycles. Residues can go on building up for thousands, so even a growth that isn't marked as still changing may later fall, or stop. By-products never return, one with a metal, Si or B but no C or H leaves no faster than its vapour pressure in that functional allows (where it isn't also a reactant, and the calculated solids and 100 Pa of O2 can make it up; RPBE's is often many powers of ten above the others', and can give false etching), and the face keeps its structure. In a cycle, residues stay on top and block the face, and a solid that their chemical potentials favour is only noted. The precursor was also run by itself, on the steps that all its cycles on this face share, and once more with its metal's carbides, nitrides, oxides and phosphides free to grow and one atomic layer of the film within reach. Any carbon of its own can also become graphite, with no barrier, in a third such run, and in no other. In those three its own O, and its N except on a nitride, are crowded as its other fragments are. No other solid has a surface of its own, so the model can miss the growth of an oxide that ends a real window. The cycles ended sooner only where they repeated exactly, or were very slow to integrate. Any others are marked as still changing if their deposit varied by over 5% plus 0.005 atoms a nm² in the last 30, unless they swing. A swing's mean can depend on the time steps. Bare foreign adatoms that are under 1e-20 a site name no solid, unless the face also holds islands of them, or bare carbon chains.", "crowding": "A fragment's binding weakens as in DFT's layers of it, or of one with the same two or more atoms other than H, and steeply beyond the densest, which a small cell can make too sharp for a large ligand. Any other, and NH3, is raised by the layer's spreading pressure times its van der Waals footprint, and if it's volatile by at most its binding. Any attraction in DFT's layers is left out, unless single atoms gather into islands. A gas with a calculated vapour pressure counts as volatile above 1e-4 Pa, a sharp switch that can itself start or stop the growth. Only this cycle's own layers lend their curves, so another cycle on this face may crowd the same fragment differently. A molecule that may lie on top of the layer takes almost no room, so one that evaporates slowly can pile up past a layer. A metal complex's saddle is raised as its reactants are, and any other by the mean of its two sides. There are no hydrogen bonds between unlike species, so NH3 and H2O are hindered too much. In 5678 of our rev-vdW-DF2 calculations of a fragment or a saddle in a layer of another, made after this rule was chosen, the mean rise was 0.52 eV, and 0.80 eV by this rule, whose mean error was 0.50 eV (77% of the rises' mean size). 40% of those layers were of O, CO, Cl or F, and 75% on pure metals. A full layer can jam, since a step's products need their whole size in it, which can give a false lack of growth. Growth can be very sensitive to those sizes: making one residue 7% smaller cut one cycle's a hundredfold, and giving fragments that differ only in H their own sizes, in place of one, moved some onsets by over 200 K, in several functionals alike. The model also assumes that H crowds only H, that bare metal atoms crowd only each other, that a co-reactant's own O, N, halogen, Si, B, Al or Zn species crowd only each other (but for O beside a halide or oxide precursor), and that all the rest crowd each other. In DFT's layers those groups do crowd each other. The assumption stands in for a real layer's defects and for reactions on top of it, so the groups' amounts can add up to more than a real face holds. One further run has a single group. Where a layer was calculated in two cells, and its lone fragment binds more strongly in the wider one than in the narrower, that gain is left out, as is any smaller repulsion."}, "checks_against_measurements": ["This model missed our pass mark against published processes (70% of each outcome right, and temperatures within 50 K, better than guessing their median and 75% in order). So did an earlier version, whose cases guided its changes. It ran at its own doses, on flat faces, and is fitted to no case, but wasn't built blind to any. Growth counted, self-limited or not, at any temperature that the paper tried, unless one foreign solid stayed favoured. The figures are rev-vdW-DF2's. Its new cases are too few for a pass. Of 6 processes that grew the metal, it grew it in 3, but all of those are just old cases with one more dose. In 6 that grew an oxide or a nitride, it grew no metal, but nothing else either. For 7 precursors, its temperatures of decomposition were a mean 219 K from the published ones (42% of the absolute temperature; +162 K with its sign), or 120 K (23%; +40 K) if their carbon can become graphite, against 85 K for guessing their median. Many of the published ones are only upper bounds, and one is disputed. On the old cases, which are no test of the changes, it grew the metal in 19 of the 24 that did (RPBE in 4, and rev-vdW-DF2 in 2 if every adsorbate crowds every other), and wrongly in 3 of the 11 that didn't. It was off by 78 K (16%; +58 K) in 18 lowest reported temperatures of growth, against 47 K for guessing, and by 267 K (50%; +255 K) in 8 of decomposition, or 126 K (24%; +37 K) with graphite, against 86 K. Temperatures outside 50 to 650 °C count as those ends, and without graphite 9 of the 15 precursors didn't decompose below 650 °C. Most of the processes that grew the metal burn the ligands of Ru, Rh or Ir, and none confirms the model's growth from a chloride, or of a silicide or an aluminide.", "The model also missed our pass mark on published processes for Co, Cu, Ni, Pt, W and four nitrides, with no silicide or aluminide among them. They were listed beforehand, but the model was then changed after runs on closely related cycles, and a few weren't calculated. In rev-vdW-DF2 it grew the metal in 13 of 15 that did (7 if every adsorbate crowds every other, and 4 in RPBE), though two of those were only a Cu precursor's own decomposition. The count stayed at 13 until more of nitrogen's steps were added, which made it 14, but that came after these results had been seen, so the gain is no test. It grew the metal in just 2 of 12 more that had been set aside as poorer tests. It grew a conducting nitride in 2 of 10 that did, and only from 450 °C. Of 28 that gave an oxide, another nitride or nothing, it wrongly grew the conductor in 11 (4 with that crowding), and nothing in 14. With O₂ or O₃ as the only co-reactant, all 12 processes of Co, Cu, Ni and W really gave oxides, but it gave the metal in 7. It was off by a mean 122 K (23% of the absolute temperature; +89 K with its sign) in 11 lowest reported temperatures of growth, most of all on the nitrides, against 79 K for guessing their median. In 11 temperatures of decomposition, many only bounds and none on Cu or Ni, it was off by 264 K (51%; +264 K), or 135 K (26%; +84 K) with graphite, against 66 K. Those figures count as 650 °C the 2 that didn't grow below that, and the 7 that didn't decompose (1 with graphite).", "Against the tabulated enthalpies of 26 whole reactions of 12 precursors (halides, carbonyls and RuO₄), for each molecule of precursor, the mean absolute error was 1.57 eV (47% of the mean size) in rev-vdW-DF2, 1.59 (47%) in r²SCAN+rVV10, 1.94 (57%) in optB88-vdW and 1.76 (52%) in RPBE. Every one was too far uphill in every method, so the methods' spread doesn't show this error. VASP repeated three of them in all but RPBE, and was a further 0.05 to 0.36 eV uphill (2% to 13% of the error). In rev-vdW-DF2, 93 differences between them of over 0.3 eV (5.1 on average) were 15% off, and 95% had the right sign. So rev-vdW-DF2 missed our pass mark (0.5 eV and 15%). For 3 that burn two precursors' ligands, the mean absolute error was 5.53 eV (8.9% of the mean size) in rev-vdW-DF2, 4.46 (7.1%) in r²SCAN+rVV10, 5.67 (9.1%) in optB88-vdW and 4.88 (7.8%) in RPBE. So rev-vdW-DF2 missed our pass mark (the same).", "Against 15 barriers of small molecules on Ru, Rh, Ir and NiAl, derived from measurements (three are those of functionals that match molecular beams, one of them RPBE), the mean absolute error was 0.41 eV (46% of the mean size) in rev-vdW-DF2, 0.50 (55%) in r²SCAN+rVV10, 0.35 (39%) in optB88-vdW and 0.16 (18%) in RPBE. On average rev-vdW-DF2 put the 7 from the gas 0.56 eV (77%) too low, the 5 splittings on the surface 0.29 eV (31%) too low and the 3 recombinations 0.28 eV (22%) too high. In rev-vdW-DF2, 29 differences between them of over 0.2 eV (0.87 on average) were 58% off, and 86% had the right sign. So rev-vdW-DF2 missed our pass mark (0.2 eV and 25%, with differences under 50% off and 85% right in sign). RPBE met it. Trends between faces are barely tested. No measured case had a halogen, a precursor or a large ligand, or was on Mo or a silicide.", "Against 9 binding energies of H, O and small molecules on Ru, Rh and Ir, derived from measurements, the mean absolute error was 0.33 eV (29% of the mean size) in rev-vdW-DF2, 0.49 (43%) in r²SCAN+rVV10, 0.33 (29%) in optB88-vdW and 0.29 (25%) in RPBE. In rev-vdW-DF2, all of them were too strong. RPBE's error is mostly that of NH₃ and two alkanes, which it binds too weakly or not at all. In rev-vdW-DF2, 7 differences between them of over 0.2 eV (0.61 on average) were 25% off, and 100% had the right sign. So rev-vdW-DF2 missed our pass mark (0.2 eV and 25%, with differences under 50% off and 85% right in sign). Trends between faces are barely tested. No measured case had a halogen, a precursor or a large ligand, or was on Mo or a compound."], "this_network": {"fragments": 70, "steps": {"with a saddle": 101, "with no saddle on their lowest proposed path": 1}, "layers": 14}, "how_steps_are_given": "Each functional's list is the reaction energy and the barrier (electronic, in eV), and log10 of the rate constant per second at 200, 300 and 400 °C. All are for the bare face, and count from reactants that lie apart, so crowding changes them. A rate is the constant times each reactant's coverage, and a landing's is for one site at its dose's pressure. The bonds and the prefactor are rev-vdW-DF2's, and the prefactor goes with the electronic barrier at 300 °C. The lists of fastest steps rank only scissions, chosen transfers and desorption, and not additions or most other reverse steps, which may be faster.", "cycle": {"simulation": "rev-vdW-DF2's at 400 °C", "outcome": "the cycles deposit an excess of the co-reactant's metal, with solid C favoured; the co-reactant by itself, from the clean face, goes on depositing its own metal", "route": "A closed route for one unit of film, which doesn't run at any useful rate. It's pieced together from the commonest steps in any of that simulation's cycles, with a preference for taking up a co-reactant and for ordinary by-products.", "net": {"reaction": "Ni(Me-amd)2(g) + 2 Al(CH3)3(g) → Ni(s) + 2 Al(Me-amd)(CH3)2(g) + C2H6(g)", "electronic energy, and free energy at 200, 300 and 400 °C with each gas at 1 bar, in eV": {"rev-vdW-DF2": [-4.56, -4.15, -4.09, -4.03], "r²SCAN+rVV10": [-4.74, -4.32, -4.27, -4.2], "optB88-vdW": [-4.55, -4.14, -4.08, -4.02], "RPBE": [-4.2, -3.79, -3.73, -3.67]}, "agreement": "The functionals agree on the sign at 300 °C, where they differ by up to 0.54 eV, or 13% of its mean size.", "by_other_methods": {"about": "Enthalpy at 298 K, partly from measurement. The gases and the solid's free atoms are in each method, in Gaussians, with rev-vdW-DF2's vibrations. The atoms condense by their elements' measured enthalpies of sublimation (CRC Handbook, 2000), and a compound forms from its elements in rev-vdW-DF2. It has no spin–orbit coupling, whose lowering of a heavy atom would put deposition further downhill. No rate or simulation uses it. Against the tabulated enthalpies of 12 reductions of gaseous halides and oxides by H₂, the mean absolute error was 0.46 eV (20% of the mean size) in ωB97M-V, 0.55 (23%) in ωB97M(2) and 0.35 (15%) in CCSD(T). So ωB97M-V missed our pass mark (0.5 eV and 15%). On the 26 reactions by which the slabs' methods were checked, the mean absolute error was 0.72 eV (21% of the mean size) in ωB97M-V, 0.85 (25%) in ωB97M(2) and 0.32 (9.4%) in CCSD(T). On the 3 that burn ligands, the mean absolute error was 1.68 eV (2.7% of the mean size) in ωB97M-V, 1.68 (2.7%) in ωB97M(2) and 0.32 (2.1%) in CCSD(T) (on the 1 that gave a value). No scored case had Rh or Ir. The double hybrid ωB97M(2) can break down on Ni and Co complexes: it gives 4.0 eV for Ni(CO)4 → Ni + 4 CO, over twice CCSD(T)'s 1.9. No scored case had Co.", "enthalpy_at_25_°C_eV": {"CCSD(T)": -4.22, "ωB97M-V": -4.8, "ωB97M(2)": -3.87}}}, "doses": [{"dose": "Ni(Me-amd)2", "sum": "2 Al(s) + Ni(Me-amd)2(g) → Ni(s) + 2 Al(Me-amd)*", "steps": [{"step": "Ni(Me-amd)2(g) → Ni(Me-amd)2*", "rev-vdW-DF2": [-3.37, 0.0, 3.7, 3.7, 3.7], "r²SCAN+rVV10": [-3.81, 0.0, 3.7, 3.7, 3.7], "optB88-vdW": [-3.37, 0.0, 3.7, 3.7, 3.7], "RPBE": [0.29, 0.29, -11.0, -10.4, -9.9]}, {"step": "Ni(Me-amd)2* → Ni(Me-amd)* + Me-amd*", "rev-vdW-DF2": [0.27, 0.94, 5.5, 7.3, 8.5], "r²SCAN+rVV10": [0.03, 0.78, 7.2, 8.7, 9.7], "optB88-vdW": [0.16, 0.85, 6.5, 8.1, 9.2], "RPBE": [-0.67, 0.32, 12.1, 12.7, 13.1], "bonds_at_the_saddle": "Ni–N 2.97 Å", "log10_prefactor": 15.6}, {"step": "Ni(Me-amd)* → Ni* + Me-amd*", "rev-vdW-DF2": [0.19, 0.41, 8.8, 9.5, 10.0], "r²SCAN+rVV10": [0.18, 0.51, 7.7, 8.6, 9.3], "optB88-vdW": [0.21, 0.4, 8.9, 9.6, 10.1], "RPBE": [0.19, 0.33, 9.6, 10.2, 10.6], "bonds_at_the_saddle": "Ni–N 3.47 Å", "log10_prefactor": 13.1}, {"step": "Al(s) → Al*", "times": "2", "reaction_energy_eV": {"rev-vdW-DF2": -0.64, "r²SCAN+rVV10": -0.38, "optB88-vdW": -0.73, "RPBE": -0.31}}, {"step": "Al* + Me-amd* → Al(Me-amd)*", "times": "2", "note": "Its top is the highest of several saddles.", "rev-vdW-DF2": [-0.83, 0.17, 10.7, 11.0, 11.3], "r²SCAN+rVV10": [-0.67, 0.29, 9.4, 10.0, 10.4], "optB88-vdW": [-0.87, 0.14, 11.0, 11.3, 11.5], "RPBE": [-1.75, 0.12, 11.3, 11.5, 11.7], "bonds_at_the_saddle": "Al–N 2.83 Å", "log10_prefactor": 12.6}, {"step": "Ni* → Ni(s)", "reaction_energy_eV": {"rev-vdW-DF2": -1.17, "r²SCAN+rVV10": -1.26, "optB88-vdW": -1.11, "RPBE": -1.05}}]}, {"dose": "Al(CH3)3", "sum": "2 Al(Me-amd)* + 2 Al(CH3)3(g) → 2 Al(s) + 2 Al(Me-amd)(CH3)2(g) + C2H6(g)", "steps": [{"step": "Al(CH3)3(g) → Al(CH3)3*", "times": "2", "rev-vdW-DF2": [-1.5, 0.0, 5.0, 4.9, 4.9], "r²SCAN+rVV10": [-1.72, 0.0, 5.0, 4.9, 4.9], "optB88-vdW": [-1.45, 0.0, 5.0, 4.9, 4.9], "RPBE": [-0.16, 0.0, 1.4, 1.3, 1.2]}, {"step": "Al(CH3)3* → Al(CH3)* + 2 CH3*, with no saddle by assumption", "times": "2", "note": "Many starts of Al(CH3)3* fell apart as they relaxed on the learned potential PET-MAD, so the simulation lets it split and rejoin with no saddle, beside any path that has one. DFT didn't test that.", "reaction_energy_eV": {"rev-vdW-DF2": -0.92, "r²SCAN+rVV10": -0.88, "optB88-vdW": -0.76, "RPBE": -0.72}}, {"step": "Al(CH3)* → Al* + CH3*", "times": "2", "rev-vdW-DF2": [0.59, 1.26, -1.0, 1.2, 2.8], "r²SCAN+rVV10": [0.6, 1.34, -1.9, 0.5, 2.2], "optB88-vdW": [0.68, 1.28, -1.2, 1.1, 2.7], "RPBE": [1.1, 1.57, -4.3, -1.5, 0.5], "bonds_at_the_saddle": "Al–C 2.55 Å", "log10_prefactor": 12.3}, {"step": "Al(Me-amd)* + CH3* → Al(Me-amd)(CH3)*", "times": "2", "rev-vdW-DF2": [0.01, 0.41, 8.0, 8.8, 9.4], "r²SCAN+rVV10": [-0.05, 0.39, 8.2, 9.0, 9.5], "optB88-vdW": [-0.07, 0.35, 8.6, 9.3, 9.8], "RPBE": [0.75, 0.75, 2.5, 4.0, 5.0], "bonds_at_the_saddle": "Al–C 2.49 Å", "log10_prefactor": 12.4}, {"step": "Al(Me-amd)(CH3)* + CH3* → Al(Me-amd)(CH3)2*", "times": "2", "rev-vdW-DF2": [0.52, 0.59, 6.4, 7.6, 8.5], "r²SCAN+rVV10": [0.45, 0.46, 7.8, 8.8, 9.4], "optB88-vdW": [0.32, 0.5, 7.4, 8.4, 9.1], "RPBE": [0.12, 0.36, 8.9, 9.6, 10.2], "bonds_at_the_saddle": "Al–C 2.48 Å", "log10_prefactor": 12.8}, {"step": "Al(Me-amd)(CH3)2* → Al(Me-amd)(CH3)2(g)", "times": "2", "rev-vdW-DF2": [1.8, 1.8, 2.2, 5.4, 7.6], "r²SCAN+rVV10": [2.11, 2.11, -1.2, 2.6, 5.2], "optB88-vdW": [1.9, 1.9, 1.0, 4.4, 6.8], "RPBE": [-0.36, 0.0, 13.0, 13.1, 13.1], "log10_prefactor": 21.2}, {"step": "2 CH3* → C2H6*", "rev-vdW-DF2": [-0.07, 2.05, -8.8, -4.9, -2.2], "r²SCAN+rVV10": [0.12, 2.38, -12.3, -7.8, -4.7], "optB88-vdW": [-0.27, 1.94, -7.7, -4.0, -1.4], "RPBE": [-0.76, 1.83, -6.5, -3.0, -0.6], "bonds_at_the_saddle": "C–C 1.95 Å", "log10_prefactor": 13.1}, {"step": "C2H6* → C2H6(g)", "rev-vdW-DF2": [0.24, 0.24, 11.7, 12.0, 12.2], "r²SCAN+rVV10": [0.3, 0.3, 11.0, 11.4, 11.7], "optB88-vdW": [0.3, 0.3, 11.0, 11.4, 11.7], "RPBE": [-0.17, 0.0, 13.0, 13.1, 13.1], "log10_prefactor": 14.1}, {"step": "Al* → Al(s)", "times": "2", "reaction_energy_eV": {"rev-vdW-DF2": 0.64, "r²SCAN+rVV10": 0.38, "optB88-vdW": 0.73, "RPBE": 0.31}}]}]}, "competing_reactions": {"fastest_steps_of_each_reactant_and_ligand": {"Ni(Me-amd)2*": [{"step": "Ni(Me-amd)2* → Ni(CH3NC(CH3)NCH2)(Me-amd)* + H*", "rev-vdW-DF2": [-0.22, 0.6, 8.1, 9.0, 9.6], "r²SCAN+rVV10": [-0.15, 0.65, 7.5, 8.5, 9.2], "optB88-vdW": [-0.14, 0.7, 7.0, 8.1, 8.9], "RPBE": [-0.05, 0.75, 6.5, 7.7, 8.5], "bonds_at_the_saddle": "C–H 1.52 Å", "log10_prefactor": 14.3}, {"step": "Ni(Me-amd)2* → Ni(Me-amd)* + Me-amd*", "values": "as above"}, {"step": "Ni(Me-amd)2* + H* → Ni(Me-amd)* + HMe-amd*", "note": "Its top is the highest of several saddles.", "rev-vdW-DF2": [0.55, 1.54, -0.5, 2.4, 4.4], "r²SCAN+rVV10": [0.49, 1.59, -1.0, 2.0, 4.0], "optB88-vdW": [0.45, 1.5, -0.1, 2.7, 4.7], "RPBE": [-0.2, 1.07, 4.5, 6.5, 7.9], "bonds_at_the_saddle": "Ni–N 1.96 Å, N–H 1.43 Å", "log10_prefactor": 15.9}, {"step": "Ni(Me-amd)2* → Ni(Me-amd)2(g)", "rev-vdW-DF2": [3.37, 3.37, -11.2, -5.0, -0.6], "r²SCAN+rVV10": [3.81, 3.81, -15.9, -8.9, -4.0], "optB88-vdW": [3.37, 3.37, -11.2, -5.0, -0.7], "RPBE": [-0.29, 0.0, 13.0, 13.1, 13.1], "log10_prefactor": 24.6}], "Al(CH3)3*": [{"step": "Al(CH3)3* → Al(CH3)* + 2 CH3*, with no saddle by assumption", "values": "as above"}, {"step": "Al(CH3)3* → Al(CH3)2* + CH3*", "note": "Its lowest proposed path had no saddle. Any further barrier is the height of a pose on that path over the lowest one.", "rev-vdW-DF2": [-0.44, 0.0, 12.9, 12.8, 12.6], "r²SCAN+rVV10": [-0.38, 0.0, 12.9, 12.8, 12.6], "optB88-vdW": [-0.37, 0.0, 12.5, 12.4, 12.4], "RPBE": [-0.39, 0.0, 12.3, 12.2, 12.2], "log10_prefactor": 12.8}, {"step": "Al(CH3)3* → Al(CH3)3(g)", "rev-vdW-DF2": [1.5, 1.5, 2.3, 5.0, 6.8], "r²SCAN+rVV10": [1.72, 1.72, -0.1, 3.0, 5.1], "optB88-vdW": [1.45, 1.45, 2.8, 5.4, 7.1], "RPBE": [0.16, 0.16, 13.0, 13.1, 13.1], "log10_prefactor": 18.1}], "Me-amd*": [{"step": "Me-amd* → CH3NC(CH3)NCH2* + H*", "rev-vdW-DF2": [-0.19, 0.55, 8.7, 9.5, 10.1], "r²SCAN+rVV10": [-0.1, 0.64, 7.8, 8.7, 9.4], "optB88-vdW": [-0.12, 0.65, 7.6, 8.6, 9.3], "RPBE": [-0.04, 0.69, 7.3, 8.3, 9.1], "bonds_at_the_saddle": "C–H 1.52 Å", "log10_prefactor": 14.4}], "CH3*": [{"step": "CH3* → CH2* + H*", "rev-vdW-DF2": [0.02, 0.65, 7.6, 8.6, 9.3], "r²SCAN+rVV10": [0.12, 0.74, 6.5, 7.7, 8.6], "optB88-vdW": [0.07, 0.69, 7.1, 8.2, 9.0], "RPBE": [0.12, 0.73, 6.7, 7.9, 8.7], "bonds_at_the_saddle": "C–H 1.74 Å", "log10_prefactor": 14.3}, {"step": "CH3* → CH3(g)", "rev-vdW-DF2": [2.19, 2.19, -6.0, -2.0, 0.7], "r²SCAN+rVV10": [2.16, 2.16, -5.6, -1.8, 0.9], "optB88-vdW": [2.07, 2.07, -4.7, -1.0, 1.5], "RPBE": [1.49, 1.49, 1.4, 4.0, 5.9], "log10_prefactor": 17.2}]}, "the_precursor_alone": {"about": "One dose and purge of the precursor on the clean face at 400 °C, in rev-vdW-DF2's simulation.", "gases_given_off_less_taken_up_per_nm2": {"H2(g)": 17, "HCN(g)": 9.5, "Ni(Me-amd)2(g)": -2.4, "C2H2(g)": 0.02}, "left_on_each_nm2": {"C2*": 4.7, "C*": 0.093}, "one_of_its_routes": "Ni(Me-amd)2(g) → Ni(s) + 4 HCN(g) + 7 H2(g) + 2 C2*", "steps": [{"step": "Ni(Me-amd)2(g) → Ni(Me-amd)2*", "values": "as above"}, {"step": "Ni(Me-amd)2* → Ni(CH3NC(CH3)NCH2)(Me-amd)* + H*", "values": "as above"}, {"step": "Ni(CH3NC(CH3)NCH2)(Me-amd)* → Ni(Me-amd)* + CH3NC(CH3)NCH2*", "note": "Its top is the highest of several saddles.", "rev-vdW-DF2": [0.31, 0.99, 4.6, 6.4, 7.7], "r²SCAN+rVV10": [0.08, 0.76, 7.0, 8.5, 9.5], "optB88-vdW": [0.18, 0.97, 4.9, 6.7, 7.9], "RPBE": [-0.65, 0.55, 9.3, 10.3, 11.1], "bonds_at_the_saddle": "Ni–N 2.63 Å", "log10_prefactor": 15.2}, {"step": "Ni(Me-amd)* → Ni* + Me-amd*", "values": "as above"}, {"step": "Me-amd* → CH3NC(CH3)NCH2* + H*", "values": "as above"}, {"step": "CH3NC(CH3)NCH2* → CH3NC(CH3)NCH* + H*", "times": "2", "rev-vdW-DF2": [-0.09, 0.57, 8.6, 9.4, 10.0], "r²SCAN+rVV10": [-0.03, 0.6, 8.2, 9.1, 9.8], "optB88-vdW": [0.01, 0.68, 7.4, 8.5, 9.2], "RPBE": [0.04, 0.68, 7.4, 8.5, 9.2], "bonds_at_the_saddle": "C–H 1.62 Å", "log10_prefactor": 14.4}, {"step": "CH3NC(CH3)NCH* → CH3NC(CH3)NC* + H*", "times": "2", "rev-vdW-DF2": [-0.38, 0.49, 9.2, 9.9, 10.4], "r²SCAN+rVV10": [-0.22, 0.64, 7.6, 8.6, 9.3], "optB88-vdW": [-0.38, 0.5, 9.0, 9.8, 10.3], "RPBE": [-0.53, 0.31, 11.1, 11.5, 11.7], "bonds_at_the_saddle": "C–H 1.45 Å", "log10_prefactor": 14.2}, {"step": "CH3NC(CH3)NC* → CH2NC(CH3)NC* + H*", "times": "2", "rev-vdW-DF2": [0.06, 0.78, 5.8, 6.9, 7.8], "r²SCAN+rVV10": [0.16, 0.83, 5.2, 6.5, 7.4], "optB88-vdW": [0.13, 0.89, 4.6, 6.0, 6.9], "RPBE": [0.33, 1.03, 3.2, 4.8, 5.9], "bonds_at_the_saddle": "C–H 1.54 Å", "log10_prefactor": 13.8}, {"step": "CH2NC(CH3)NC* → CHNC(CH3)NC* + H*", "times": "2", "rev-vdW-DF2": [-0.18, 0.5, 9.0, 9.7, 10.2], "r²SCAN+rVV10": [-0.24, 0.44, 9.7, 10.3, 10.7], "optB88-vdW": [-0.07, 0.62, 7.7, 8.7, 9.4], "RPBE": [-0.06, 0.67, 7.2, 8.3, 9.0], "bonds_at_the_saddle": "C–H 1.64 Å", "log10_prefactor": 14.1}, {"step": "CHNC(CH3)NC* → CNC(CH3)NC* + H*", "times": "2", "rev-vdW-DF2": [-0.72, 0.18, 13.0, 13.1, 13.1], "r²SCAN+rVV10": [-0.7, 0.17, 13.0, 13.1, 13.1], "optB88-vdW": [-0.7, 0.22, 12.5, 12.8, 12.9], "RPBE": [-0.85, 0.03, 13.0, 13.1, 13.1], "bonds_at_the_saddle": "C–H 1.44 Å", "log10_prefactor": 14.6}, {"step": "CNC(CH3)NC* → CNC(CH2)NC* + H*", "times": "2", "rev-vdW-DF2": [0.64, 1.73, -4.0, -1.2, 0.9], "r²SCAN+rVV10": [0.63, 1.79, -4.7, -1.7, 0.4], "optB88-vdW": [0.65, 1.74, -4.2, -1.3, 0.8], "RPBE": [0.76, 2.08, -7.8, -4.3, -1.8], "bonds_at_the_saddle": "C–H 1.83 Å", "log10_prefactor": 14.0}, {"step": "CNC(CH2)NC* → CH2CNC* + CN*", "times": "2", "rev-vdW-DF2": [0.76, 1.44, -1.5, 1.1, 2.8], "r²SCAN+rVV10": [0.4, 1.38, -0.8, 1.6, 3.3], "optB88-vdW": [0.84, 1.5, -2.1, 0.6, 2.4], "RPBE": [1.3, 1.95, -6.9, -3.4, -0.9], "bonds_at_the_saddle": "C–N 1.92 Å", "log10_prefactor": 13.8}, {"step": "CH2CNC* → CH2C* + CN*", "times": "2", "rev-vdW-DF2": [-0.59, 0.42, 9.3, 10.0, 10.6], "r²SCAN+rVV10": [-0.79, 0.41, 9.4, 10.2, 10.7], "optB88-vdW": [-0.61, 0.4, 9.5, 10.2, 10.7], "RPBE": [-0.59, 0.4, 9.5, 10.3, 10.8], "bonds_at_the_saddle": "N–C 1.84 Å", "log10_prefactor": 13.7}, {"step": "CH2C* → CHC* + H*", "times": "2", "rev-vdW-DF2": [-0.03, 0.84, 5.4, 6.7, 7.6], "r²SCAN+rVV10": [-0.11, 0.75, 6.3, 7.5, 8.3], "optB88-vdW": [0.08, 0.96, 4.1, 5.6, 6.7], "RPBE": [0.16, 1.01, 3.6, 5.2, 6.4], "bonds_at_the_saddle": "C–H 1.34 Å", "log10_prefactor": 14.1}, {"step": "CHC* → C2* + H*", "times": "2", "rev-vdW-DF2": [0.51, 1.3, 1.0, 3.1, 4.7], "r²SCAN+rVV10": [0.42, 1.28, 1.2, 3.3, 4.8], "optB88-vdW": [0.53, 1.35, 0.4, 2.6, 4.2], "RPBE": [0.57, 1.35, 0.4, 2.7, 4.3], "bonds_at_the_saddle": "C–H 1.46 Å", "log10_prefactor": 14.5}, {"step": "CN* + H* → HCN*", "times": "4", "rev-vdW-DF2": [-0.07, 1.0, 3.3, 5.2, 6.5], "r²SCAN+rVV10": [0.06, 1.1, 2.3, 4.3, 5.7], "optB88-vdW": [-0.07, 1.02, 3.1, 5.0, 6.3], "RPBE": [-0.09, 1.0, 3.3, 5.2, 6.5], "bonds_at_the_saddle": "C–H 1.66 Å", "log10_prefactor": 13.9}, {"step": "HCN* → HCN(g)", "times": "4", "rev-vdW-DF2": [1.7, 1.7, -0.9, 2.2, 4.3], "r²SCAN+rVV10": [1.92, 1.92, -3.2, 0.3, 2.7], "optB88-vdW": [1.55, 1.55, 0.7, 3.5, 5.4], "RPBE": [0.83, 0.83, 8.3, 9.8, 10.8], "log10_prefactor": 17.1}, {"step": "2 H* → H2*, with no saddle by assumption", "times": "7", "note": "Many starts of H2* fell apart as they relaxed on the learned potential PET-MAD, so the simulation lets it split and rejoin with no saddle, beside any path that has one. DFT didn't test that.", "reaction_energy_eV": {"rev-vdW-DF2": 0.82, "r²SCAN+rVV10": 0.85, "optB88-vdW": 0.79, "RPBE": 0.76}}, {"step": "H2* → H2(g)", "times": "7", "rev-vdW-DF2": [0.26, 0.26, 11.8, 12.2, 12.4], "r²SCAN+rVV10": [0.35, 0.35, 10.9, 11.4, 11.7], "optB88-vdW": [0.2, 0.2, 12.5, 12.7, 12.9], "RPBE": [0.0, 0.0, 13.0, 13.1, 13.1], "log10_prefactor": 14.4}, {"step": "Ni* → Ni(s)", "values": "as above"}]}, "by_thermodynamics": {"about": "Each reactant's most favourable overall reaction by itself or with the film, whatever its rate, among the calculated solids and this network's gases, by rev-vdW-DF2's free energy at 300 °C.", "Ni(Me-amd)2": {"reaction": "Ni(Me-amd)2(g) → Ni(s) + 7/2 C(s) + 2 N2(g) + 9/2 CH4(g)", "electronic energy, and free energy at 200, 300 and 400 °C with each gas at 1 bar, in eV": {"rev-vdW-DF2": [-3.62, -7.42, -8.11, -8.79], "r²SCAN+rVV10": [-3.66, -7.45, -8.15, -8.83], "optB88-vdW": [-3.75, -7.54, -8.24, -8.92], "RPBE": [-4.39, -8.19, -8.88, -9.56]}, "agreement": "The functionals agree on the sign at 300 °C, where they differ by up to 0.77 eV, or 9% of its mean size."}, "Al(CH3)3": {"reaction": "3 Ni(s) + Al(CH3)3(g) → Ni3Al(s) + 3/4 C(s) + 9/4 CH4(g)", "electronic energy, and free energy at 200, 300 and 400 °C with each gas at 1 bar, in eV": {"rev-vdW-DF2": [-3.02, -3.35, -3.42, -3.49], "r²SCAN+rVV10": [-2.99, -3.32, -3.39, -3.46], "optB88-vdW": [-2.85, -3.18, -3.26, -3.32], "RPBE": [-2.82, -3.14, -3.22, -3.28]}, "agreement": "The functionals agree on the sign at 300 °C, where they differ by up to 0.20 eV, or 6% of its mean size."}}, "decomposition_in_the_gas": {"method": "Single points in Gaussian bases in our DFT code, on PBE0-D3(BJ) structures, for the single steps that a search with the learned potential OrbMol-v2 found likeliest. Saddles have transition-state theory's rates, and bonds that break without one a ceiling, from rejoining at every collision. The rates are for 10 Pa of the vapour in 100 Pa of N2, and are forward ones alone, so less is lost where the products rejoin. Surfaces, chains and routes of several steps aren't counted, and can be far faster. Against 5 measured rates of silanes' and aluminium alkyls' eliminations at high pressure, the rates were off by a mean factor of 18.1 in ωB97M-V, 19.8 in PBE0-D3(BJ) and 86.0 in r²SCAN-D4. As free-energy barriers, in ωB97M-V, 8 differences between them of over 0.2 eV (0.68 on average) were 29% off, and 100% had the right sign. So ωB97M-V missed our pass mark (tenfold, with differences under 50% off and 85% right in sign). No transition metal's rate was checked, nor the slowing at low pressure. These rates aren't in the simulation.", "Ni(Me-amd)2": {"fastest_at_400_°C": "Ni(Me-amd)2 → NiH(Me-amd) + CH3NC(CH3)NCH2", "doubts": ["Some of these results are doubtful; see the notes after them."], "log10 of a ceiling on the calculated channels' forward rate per second at 200, 300 and 400 °C": {"ωB97M-V": [-7.4, -2.3, 1.3], "PBE0-D3(BJ)": [-8.8, -3.4, 0.4], "r²SCAN-D4": [-7.5, -3.5, -0.3], "ωB97M(2)": [-10.5, -4.7, -1.8], "CCSD(T)": [-9.3, -5.1, -1.8]}, "notes_on_the_results": {"doubts": ["The fastest channel, Ni(Me-amd)2 → NiH(Me-amd) + CH3NC(CH3)NCH2, needs a change of spin, so its real rate may be lower by many powers of ten.", "ωB97M-V's energy of Ni(Me-amd)2 → NiH(Me-amd) + CH3NC(CH3)NCH2 is 43 kJ/mol below CCSD(T)'s 326 (both electronic), so the main value is unsure.", "The energy of Ni(Me-amd)2 → NiH(Me-amd) + CH3NC(CH3)NCH2 by ωB97M(2) lies 43 kJ/mol outside the other functionals' 283 to 305 (all electronic). Either side may be wrong."]}}, "Al(CH3)3": {"fastest_at_400_°C": "Al(CH3)3 → Al(CH3)2 + CH3", "log10 of a ceiling on the calculated channels' forward rate per second at 200, 300 and 400 °C": {"ωB97M-V": [-21.6, -14.8, -9.9], "PBE0-D3(BJ)": [-18.9, -12.6, -8.1], "r²SCAN-D4": [-17.6, -11.4, -7.1], "ωB97M(2)": [-21.1, -14.3, -9.6], "CCSD(T)": [-20.3, -13.7, -9.0]}}}}, "simulated_growth": {"about": "Simulated every 25 °C. Growth is the metal's atoms a nm² in the last cycle, and counts from 0.15. It's unlimited, as in chemical vapour deposition, if it's over 30 or if a dose of the precursor by itself still deposits over a quarter as much after 200 to 1,900 s of it, on the shared steps, which lack any traps or routes that this cycle's add. That deposit may then still be changing, by tenfold or more. What one reactant deposits otherwise is named at about that share, and etching is a net loss of the metal. Such rates assume an endless supply of gas. Self-limited growth needn't be saturated, since the cycle may clear the residues that stop a reactant by itself. A window is where growth is self-limited, the metal's share of the deposit is within 9 at.% of the film's, the precursor doesn't go on depositing with its residues, and no foreign solid is named. One is named only if it's favoured at the end of every dose (in unlimited growth, of the precursor's), among the elements and the incomplete set of compounds, nearly all binary, that were calculated. The face also has to hold over one atom a nm² of each of its foreign elements, even if only in whole ligands, so a solid may be favoured within a window too. Of several, the one that gains most for each of its atoms is named, though another may be more stable. All four functionals put every checked deposition from a halide, a carbonyl or RuO4 too far uphill, by about half of its enthalpy's mean size, so a lack of growth, or etching, may be false even where they agree.", "doubt": "The precursor's carbon has no sink in the model's main runs, so any that stays shuts the face, and limits the growth by assumption. A lack of deposition by the precursor alone, or a window's upper end, is therefore no sign that it's stable. In the other limit, if its carbon can also become graphite with no barrier, which may be too easy, the precursor alone first goes on depositing at 300 °C in rev-vdW-DF2. Only bare C atoms and chains become graphite, so any other fragments can jam the face, and delay that by over 100 K.", "rev-vdW-DF2": {"outcomes": {"50 to 175 °C": "no growth of Ni, with solid C favoured", "200 to 225 °C": "no growth of Ni, with solid C favoured; the co-reactant by itself, from the clean face, goes on depositing its own metal", "250 to 650 °C": "the cycles deposit an excess of the co-reactant's metal, with solid C favoured; the co-reactant by itself, from the clean face, goes on depositing its own metal"}, "°C": [100, 150, 200, 250, 300, 350, 400], "Ni in a cycle": [0, 0, 0, 0, 0, 0, 0], "Al in a cycle": [0, 0, 0.064, 1.3, 16, 83, 200], "Ni from the precursor alone, with no sink for its carbon": [0, 0, 0, 0, 0, 0, 0], "Ni from the precursor alone, if its residues can form solids, and its carbon graphite, with no barrier": [0, 0, 0, 0.014, 0.46, 2.5, 13], "atoms from Al(CH3)3 alone, in one dose after a long exposure of the clean face": [0, 0, 0.16, 2.0, 16, 83, 200], "still_changing_in_the_last_cycle": "250 °C", "C left in broken ligands by its first dose": [12, 12, 12, 12, 11, 7.5, 9.5], "at_225_°C_where_the_cycles_give_no_growth": {"left_on_each_nm2": {"Al*": 15, "Al(CH3)*": 8.3, "CNC(CH3)NC*": 2.9, "CHC*": 0.71}}}, "r²SCAN+rVV10": {"outcomes": {"50 to 200 °C": "no growth of Ni, with solid C favoured", "225 to 250 °C": "no growth of Ni, with solid C favoured; the co-reactant by itself, from the clean face, goes on depositing its own metal", "275 to 650 °C": "the cycles deposit an excess of the co-reactant's metal, with solid C favoured; the co-reactant by itself, from the clean face, goes on depositing its own metal"}, "°C": [100, 150, 200, 250, 300, 350, 400], "Ni in a cycle": [0, 0, 0, 0, 0, 0, 0], "Al in a cycle": [0, 0, 0, 0.46, 11, 59, 220], "Ni from the precursor alone, with no sink for its carbon": [0, 0, 0, 0, 0, 0, 0], "Ni from the precursor alone, if its residues can form solids, and its carbon graphite, with no barrier": [0, 0, 0, 0.0083, 0.18, 1.8, 8.4], "atoms from Al(CH3)3 alone, in one dose after a long exposure of the clean face": [0, 0, 0.11, 1.3, 11, 60, 220], "still_changing_in_the_last_cycle": "250 to 275 °C", "C left in broken ligands by its first dose": [15, 15, 15, 14, 12, 9.0, 9.4], "at_250_°C_where_the_cycles_give_no_growth": {"left_on_each_nm2": {"Al*": 15, "Al(CH3)*": 8.3, "CNC(CH3)NC*": 3.0, "C2*": 0.55}, "most_limiting_step": "C2H2* → C2H2(g), in the dose and purge of Al(CH3)3. Its barrier on the bare face is 2.99 eV. Made ten times faster both ways, it raises the growth a few cycles later from 2.1e-06 to 0.00013, the most of 31 tried that pile up no residue. Over the last 20 of 200 more cycles the mean growth is 0.0007 with that haste, and 1.3e-05 without."}}, "optB88-vdW": {"outcomes": {"50 to 175 °C": "no growth of Ni, with solid C favoured", "200 °C": "no growth of Ni, with solid AlN favoured", "225 to 250 °C": "no growth of Ni, with solid AlN favoured; the co-reactant by itself, from the clean face, goes on depositing its own metal", "275 °C": "the cycles deposit an excess of the co-reactant's metal, with solid AlN favoured; the co-reactant by itself, from the clean face, goes on depositing its own metal", "300 to 650 °C": "the cycles deposit an excess of the co-reactant's metal, with solid C favoured; the co-reactant by itself, from the clean face, goes on depositing its own metal"}, "°C": [100, 150, 200, 250, 300, 350, 400], "Ni in a cycle": [0, 0, 0, 0, 0.013, 0.012, 0.0083], "Al in a cycle": [0, 0, 0.012, 0.54, 11, 58, 140], "Ni from the precursor alone, with no sink for its carbon": [0, 0, 0, 0, 0.017, 0, 0], "Ni from the precursor alone, if its residues can form solids, and its carbon graphite, with no barrier": [0, 0, 0, 0.0057, 0.35, 2.0, 8.5], "atoms from Al(CH3)3 alone, in one dose after a long exposure of the clean face": [0, 0, 0.11, 1.4, 12, 58, 140], "still_changing_in_the_last_cycle": "225 to 250 °C", "C left in broken ligands by its first dose": [12, 12, 12, 12, 11, 7.1, 9.4], "at_250_°C_where_the_cycles_give_no_growth": {"left_on_each_nm2": {"Al*": 15, "Al(CH3)*": 8.3, "CNC(CH3)NC*": 2.2, "C2*": 0.62}, "most_limiting_step": "None was confirmed. Making Ni(Me-amd)2* → Ni(CH3NC(CH3)NCH2)(Me-amd)* + H* ten times faster both ways raises the growth a few cycles later from 0.0015 to 0.0028, the most of 19 tried that pile up no residue, but that gain fades. Over the last 20 of 200 more cycles the mean growth is 0.0031 with that haste, and 0.0024 without. No other step was followed so long."}}, "RPBE": {"outcomes": {"50 to 225 °C": "no growth of Ni, with solid C favoured", "250 °C": "no growth of Ni, with solid C favoured; the co-reactant by itself, from the clean face, goes on depositing its own metal", "275 to 650 °C": "the cycles deposit an excess of the co-reactant's metal, with solid C favoured; the co-reactant by itself, from the clean face, goes on depositing its own metal"}, "°C": [100, 150, 200, 250, 300, 350, 400], "Ni in a cycle": [0, 0, 0, 0, 0, 0, 0], "Al in a cycle": [0, 0, 0, 0.26, 2.7, 20, 82], "Ni from the precursor alone, with no sink for its carbon": [0, 0, 0, 0, 0, 0, 0], "Ni from the precursor alone, if its residues can form solids, and its carbon graphite, with no barrier": [0, 0, 0, 0, 0, 0, 0], "atoms from Al(CH3)3 alone, in one dose after a long exposure of the clean face": [0, 0, 0, 0.18, 2.6, 20, 82], "C left in broken ligands by its first dose": [0, 0, 0, 0, 0, 0, 0], "at_250_°C_where_the_cycles_give_no_growth": {"left_on_each_nm2": {"Al*": 15, "Al(CH3)*": 7.5, "CHC*": 1.5, "C2*": 1.4}}}, "rev-vdW-DF2, if every adsorbate crowds every other": {"50 to 275 °C": "no growth of Ni, with solid C favoured", "300 to 650 °C": "no growth of Ni, with solid NiAl favoured"}}, "one_simulated_cycle": {"about": "Cycle 3 of rev-vdW-DF2's simulation at 400 °C, on each nm². Only the largest amounts are given.", "doses": [{"dose": "Ni(Me-amd)2", "gases_given_off_less_taken_up": {"H2(g)": 0.078, "C2H2(g)": 0.035}, "left_after_its_purge": {"Al*": 15, "Al(CH3)*": 8.1, "C2*": 4.7, "C*": 0.095}}, {"dose": "Al(CH3)3", "gases_given_off_less_taken_up": {"H2(g)": 620, "C2H2(g)": 310, "Al(CH3)3(g)": -200, "CH4(g)": 0.055, "CH3(g)": 0.039}, "left_after_its_purge": {"Al*": 15, "Al(CH3)*": 8.1, "C2*": 4.7, "C*": 0.094, "CHC*": 0.053}}]}, "simulated_window_up_to_400_°C": {"rev-vdW-DF2": "none", "r²SCAN+rVV10": "none", "optB88-vdW": "none", "RPBE": "none", "agreement": "No functional has one.", "rev-vdW-DF2, if every adsorbate crowds every other": "none"}}